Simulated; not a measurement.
{"material": "amorphous SiO₂/largely crystalline HfO₂ with an oxide layer of 75% Mg and 25% Ge", "family": "dipole layers between amorphous silica and largely crystalline hafnia", "design": {"dopant": "Ge", "codopant": "Mg", "share": 75}, "added_cations_1e14_per_cm2": {"Ge": 1.81, "Mg": 5.44}, "method": "Learned potentials made this structure. NEP89 quenched the two films, and PET-MAD relaxed them, and then, with every mass set to 25 u, melted the middle of the stack at 5000 K, held it at 3200 K for 4.5 ps, cooled it to 1400 K in 9 ps and then to 100 K, and relaxed it. r²SCAN at 500 eV (PAW, Γ point, dipole correction) then relaxed it for up to 12 steps, towards 0.12 eV/Å. Atoms tagged 0 stayed where the potentials put them, and those tagged 2 moved as one body. The undoped stacks' and crystalline oxides' values were calculated beforehand in the DFT code, with the same PAW files. A threshold shift is the vacuum step of a blank, which is the same stack with a layer of HfO₂, less this stack's.", "check_against_measurements": "This method missed its check: for six elements, differences between mean shifts were 0.32 V off, where 0.25 was allowed and predicting no change gives 0.44. That supports a large change's direction, and not its size. The other quantities are unchecked. No measured shift was compared for Ge.", "limits": "There is no silicon channel, gate metal or fixed charge, and the layer was put at the interface by hand. The potentials have no explicit long-range electrostatics. PET-MAD's energies favour large dipoles more than r²SCAN's do, so it probably exaggerates differences between layers. The slab's free faces can set its gap. The melt's height is fixed by an assumed volume for each oxide, which the added thickness mostly repeats.", "note": "This is one small glass. Its step scatters from glass to glass by 0.6 to 1.2 V, depending on the layer, so only the mean of many is a prediction. A state's shares are as the DFT code divides it among the atoms, and another division would give other shares.", "zero_of_the_shifts": "The blank only adds HfO₂ to HfO₂, which should shift nothing, yet its vacuum step lies 0.26 ± 0.05 V from that of the stack with no layer, for an unknown cause. So the zero of these shifts is unsure by about that much, and those from the blank were mostly more negative than the measured ones.", "threshold_shift_of_all_cells_V": {"mean": -0.305, "standard_error": 0.086, "cells": 127, "mean_from_the_stack_with_no_layer": -0.042}, "r2SCAN": {"vacuum_step_hafnia_less_silica_eV": -0.952, "slab_gap_eV": 3.776, "highest_filled_state_shares": {"O": 0.96, "Si": 0.0, "Hf": 0.04, "Mg": 0.0, "Ge": 0.0}, "lowest_empty_state_shares": {"O": 0.59, "Si": 0.08, "Hf": 0.01, "Mg": 0.04, "Ge": 0.28}, "threshold_shift_V": -0.873, "largest_force_left_eV_per_angstrom": 0.37, "dopants": {"Ge": {"effective_coordination_number": 3.94, "oxygen_bond_angstrom": 1.754, "share_of_its_oxygens_on_Si": 0.57, "share_of_its_oxygens_on_Hf": 0.14}, "Mg": {"effective_coordination_number": 4.35, "oxygen_bond_angstrom": 2.032, "share_of_its_oxygens_on_Si": 0.53, "share_of_its_oxygens_on_Hf": 0.74}}, "Si_O_Si_bridges": 39, "oxygens_on_one_Si": 18, "O_O_bonds": 0}, "structure_from_the_learned_potentials": {"cell_angstrom": [10.5, 10.5, 28.0], "elements": "O Si O O O O O O Si Si O O O Si O O O Si O O Si O O O Si Si O Si Si Si Si O O O O O O Si Si O Si O Si O O O O O Si Si O O O Si O O O Si O O Si O Si O O Si Si O O O O O Hf O O O Hf O O O O O O O O O Hf O Hf O O O O O O O Hf O O O O O Hf O Hf O O O Hf O Hf Hf Hf O O O Hf O Hf Hf O O O Hf Hf O Hf O Hf O O Hf O O O Hf O Hf Hf Hf O Hf O O O O O Mg O O O Mg O Mg Ge O Mg Ge O O Mg Mg", "tags": "110000110001111101010001101100011000100010010101110001001001010101101000212111222211222212122122111221111212222212121111211221222122111112122111111111111111111111", "positions_angstrom": [[10.174, 4.903, 12.134], [0.737, 1.265, 9.351], [7.84, 9.416, 5.726], [8.157, 5.403, 7.516], [1.144, 0.239, 5.973], [3.814, 4.537, 5.714], [4.961, 5.57, 10.156], [6.551, 0.852, 9.851], [5.002, 1.686, 6.249], [2.759, 5.348, 6.676], [5.724, 2.92, 5.503], [9.044, 5.24, 14.899], [4.261, 9.898, 9.879], [2.974, 10.06, 10.861], [8.218, 6.925, 11.504], [6.536, 8.764, 10.559], [7.448, 3.324, 9.024], [8.689, 5.379, 11.464], [1.737, 1.59, 8.095], [4.962, 10.362, 14.473], [8.158, 5.497, 5.888], [0.932, 2.723, 5.775], [3.029, 6.828, 6.095], [9.12, 5.025, 9.922], [0.502, 8.706, 11.601], [9.995, 9.21, 8.779], [10.095, 8.481, 10.232], [3.368, 10.411, 13.929], [6.322, 9.556, 6.292], [4.019, 7.942, 6.711], [8.679, 4.283, 8.566], [4.318, 6.072, 15.869], [2.089, 8.724, 11.147], [1.177, 5.092, 6.575], [6.14, 9.698, 7.91], [0.122, 8.522, 5.73], [3.335, 3.761, 14.948], [4.744, 5.787, 8.573], [5.435, 4.437, 5.957], [9.903, 0.354, 8.828], [7.167, 8.117, 11.967], [5.652, 0.36, 5.632], [0.051, 3.935, 6.353], [4.126, 0.817, 16.857], [9.838, 3.474, 7.748], [4.914, 2.85, 10.045], [8.956, 8.503, 7.766], [3.515, 0.105, 12.312], [5.184, 10.242, 16.079], [6.167, 2.284, 9.167], [4.578, 7.365, 8.147], [5.369, 8.294, 5.879], [9.338, 4.465, 5.399], [9.22, 10.27, 13.19], [8.583, 6.984, 5.488], [2.973, 9.179, 6.62], [0.111, 2.516, 10.232], [1.333, 9.26, 6.577], [5.412, 1.902, 7.794], [2.242, 4.216, 10.399], [9.041, 8.372, 6.144], [7.988, 9.296, 12.71], [1.845, 1.586, 6.476], [0.369, 7.741, 12.899], [5.596, 4.886, 7.52], [4.671, 4.514, 15.467], [5.883, 9.878, 9.543], [3.397, 1.702, 6.066], [1.866, 0.614, 10.327], [3.217, 5.222, 8.259], [0.969, 8.95, 8.134], [6.674, 5.241, 5.259], [6.602, 7.806, 22.315], [4.55, 8.79, 16.415], [0.058, 6.067, 22.688], [2.163, 4.297, 17.184], [0.261, 7.827, 18.614], [6.783, 2.407, 18.697], [2.5, 9.564, 22.736], [5.305, 9.555, 22.685], [2.818, 4.308, 20.912], [0.099, 4.319, 20.725], [1.432, 9.548, 18.965], [4.289, 4.156, 12.364], [2.5, 6.058, 22.729], [8.074, 0.809, 20.924], [6.6, 0.806, 22.312], [7.746, 9.56, 22.741], [0.672, 4.105, 18.686], [0.105, 0.81, 20.728], [1.983, 7.882, 17.025], [0.05, 2.571, 22.679], [2.824, 0.808, 20.92], [1.249, 6.169, 15.035], [5.355, 7.8, 20.727], [8.077, 7.813, 20.931], [0.748, 8.155, 14.868], [4.922, 3.662, 16.816], [9.362, 9.47, 18.944], [5.348, 4.305, 20.719], [2.494, 2.562, 22.73], [8.06, 2.69, 15.607], [2.328, 2.345, 16.348], [1.392, 6.078, 18.837], [8.338, 2.889, 17.494], [0.107, 7.824, 20.736], [0.614, 2.835, 15.419], [8.071, 4.314, 20.918], [3.938, 6.057, 21.202], [7.741, 2.56, 22.73], [9.189, 6.063, 21.215], [1.351, 4.312, 22.308], [0.348, 4.586, 14.404], [5.354, 0.802, 20.724], [1.481, 0.416, 16.778], [5.303, 6.051, 22.68], [5.56, 4.198, 18.622], [7.322, 7.588, 16.387], [8.604, 6.159, 16.902], [2.904, 6.092, 17.408], [5.299, 2.558, 22.677], [9.81, 9.701, 14.658], [2.442, 9.184, 14.442], [1.356, 7.813, 22.318], [1.351, 0.812, 22.313], [7.25, 4.795, 17.692], [3.94, 9.559, 21.207], [7.746, 6.056, 22.739], [9.184, 2.564, 21.205], [9.959, 7.825, 16.659], [0.056, 9.571, 22.699], [3.935, 2.559, 21.201], [4.242, 2.559, 19.098], [6.51, 0.02, 16.963], [4.169, 9.818, 19.047], [5.348, 0.971, 18.664], [1.365, 3.33, 12.901], [6.596, 4.307, 22.307], [0.177, 0.696, 18.55], [9.193, 9.563, 21.219], [2.825, 7.811, 20.923], [2.843, 9.625, 17.534], [1.529, 2.287, 18.356], [9.234, 6.452, 18.88], [5.93, 4.684, 14.482], [9.242, 0.91, 17.129], [8.884, 1.296, 13.436], [8.333, 9.4, 17.031], [10.461, 10.152, 12.117], [2.813, 1.316, 14.478], [7.561, 4.539, 12.247], [3.187, 2.832, 13.31], [6.104, 7.392, 12.991], [5.689, 7.435, 15.31], [3.97, 4.15, 10.685], [9.813, 4.36, 17.297], [7.687, 3.871, 14.174], [0.82, 3.701, 11.31], [9.62, 2.549, 19.138], [4.239, 5.789, 18.858], [9.605, 1.418, 15.235], [5.817, 5.435, 12.647]]}, "structure_after_r2SCAN": {"cell_angstrom": [10.5, 10.5, 28.0], "elements": "O Si O O O O O O Si Si O O O Si O O O Si O O Si O O O Si Si O Si Si Si Si O O O O O O Si Si O Si O Si O O O O O Si Si O O O Si O O O Si O O Si O Si O O Si Si O O O O O Hf O O O Hf O O O O O O O O O Hf O Hf O O O O O O O Hf O O O O O Hf O Hf O O O Hf O Hf Hf Hf O O O Hf O Hf Hf O O O Hf Hf O Hf O Hf O O Hf O O O Hf O Hf Hf Hf O Hf O O O O O Mg O O O Mg O Mg Ge O Mg Ge O O Mg Mg", "tags": "110000110001111101010001101100011000100010010101110001001001010101101000212111222211222212122122111221111212222212121111211221222122111112122111111111111111111111", "positions_angstrom": [[10.199, 4.966, 12.046], [0.733, 1.277, 9.359], [7.84, 9.416, 5.726], [8.157, 5.403, 7.516], [1.144, 0.239, 5.973], [3.814, 4.537, 5.714], [4.962, 5.568, 10.15], [6.556, 0.87, 9.851], [5.002, 1.686, 6.249], [2.759, 5.348, 6.676], [5.724, 2.92, 5.503], [9.176, 5.61, 14.774], [4.265, 9.906, 9.732], [3.01, 10.047, 10.747], [8.272, 6.979, 11.387], [6.551, 8.811, 10.551], [7.448, 3.324, 9.024], [8.774, 5.45, 11.342], [1.737, 1.59, 8.095], [5.225, 10.329, 14.228], [8.158, 5.497, 5.888], [0.932, 2.723, 5.775], [3.029, 6.828, 6.095], [9.202, 5.101, 9.818], [0.601, 8.65, 11.517], [9.995, 9.21, 8.779], [10.123, 8.449, 10.203], [3.605, 10.386, 13.766], [6.322, 9.556, 6.292], [4.019, 7.942, 6.711], [8.679, 4.283, 8.566], [4.65, 6.067, 15.627], [2.158, 8.689, 10.993], [1.177, 5.092, 6.575], [6.14, 9.698, 7.91], [0.122, 8.522, 5.73], [3.641, 3.721, 14.841], [4.744, 5.787, 8.573], [5.435, 4.437, 5.957], [9.903, 0.354, 8.828], [7.223, 8.128, 11.909], [5.652, 0.36, 5.632], [0.051, 3.935, 6.353], [4.527, 0.832, 16.643], [9.838, 3.474, 7.748], [4.907, 2.868, 10.024], [8.956, 8.503, 7.766], [3.65, 0.05, 12.152], [5.535, 10.245, 15.819], [6.163, 2.295, 9.166], [4.578, 7.365, 8.147], [5.369, 8.294, 5.879], [9.338, 4.465, 5.399], [9.33, 10.183, 13.155], [8.583, 6.984, 5.488], [2.973, 9.179, 6.62], [0.101, 2.505, 10.261], [1.333, 9.26, 6.577], [5.412, 1.902, 7.794], [2.205, 4.145, 10.416], [9.041, 8.372, 6.144], [8.073, 9.24, 12.714], [1.845, 1.586, 6.476], [0.544, 7.664, 12.795], [5.596, 4.886, 7.52], [4.978, 4.495, 15.265], [5.893, 9.905, 9.524], [3.397, 1.702, 6.066], [1.878, 0.62, 10.313], [3.217, 5.222, 8.259], [0.969, 8.95, 8.134], [6.674, 5.241, 5.259], [7.041, 7.874, 22.063], [4.898, 8.806, 16.206], [0.497, 6.136, 22.436], [2.63, 4.347, 17.069], [0.658, 7.876, 18.403], [7.245, 2.423, 18.317], [2.939, 9.632, 22.484], [5.744, 9.624, 22.433], [3.258, 4.377, 20.66], [0.538, 4.388, 20.473], [1.842, 9.587, 18.797], [4.261, 4.199, 12.32], [2.94, 6.126, 22.478], [8.514, 0.878, 20.672], [7.04, 0.875, 22.06], [8.186, 9.628, 22.49], [1.096, 4.214, 18.459], [0.544, 0.879, 20.476], [2.326, 7.927, 16.825], [0.49, 2.639, 22.427], [3.264, 0.877, 20.668], [1.488, 6.106, 14.979], [5.794, 7.869, 20.475], [8.516, 7.882, 20.679], [1.036, 8.057, 14.729], [5.322, 3.664, 16.604], [9.787, 9.558, 18.703], [5.787, 4.374, 20.467], [2.934, 2.631, 22.478], [9.026, 3.102, 15.198], [2.832, 2.365, 16.301], [1.836, 6.155, 18.66], [8.835, 2.968, 17.182], [0.546, 7.893, 20.484], [1.103, 2.726, 15.485], [8.51, 4.383, 20.667], [4.378, 6.126, 20.95], [8.181, 2.628, 22.478], [9.628, 6.132, 20.963], [1.79, 4.38, 22.056], [0.383, 4.495, 14.752], [5.793, 0.87, 20.472], [1.88, 0.446, 16.663], [5.743, 6.12, 22.428], [5.998, 4.23, 18.385], [7.598, 7.718, 16.168], [8.864, 6.327, 16.692], [3.308, 6.164, 17.213], [5.739, 2.627, 22.426], [9.985, 9.629, 14.608], [2.684, 9.151, 14.28], [1.796, 7.882, 22.066], [1.79, 0.881, 22.061], [7.678, 4.806, 17.423], [4.379, 9.627, 20.955], [8.186, 6.125, 22.488], [9.624, 2.632, 20.953], [10.287, 7.887, 16.498], [0.496, 9.64, 22.447], [4.374, 2.628, 20.949], [4.711, 2.586, 18.84], [6.904, 0.071, 16.609], [4.615, 9.868, 18.817], [5.819, 0.998, 18.406], [1.271, 3.299, 12.992], [7.036, 4.376, 22.055], [0.588, 0.747, 18.316], [9.632, 9.632, 20.967], [3.264, 7.88, 20.672], [3.237, 9.644, 17.365], [1.953, 2.357, 18.274], [9.672, 6.442, 18.703], [6.184, 4.605, 14.236], [9.611, 1.013, 16.865], [9.004, 1.198, 13.399], [8.773, 9.513, 16.572], [10.568, 10.076, 12.081], [3.086, 1.282, 14.348], [7.62, 4.576, 12.023], [3.147, 2.871, 13.248], [6.179, 7.364, 12.914], [5.981, 7.465, 15.05], [3.931, 4.149, 10.651], [10.334, 4.549, 16.911], [7.98, 4.073, 13.91], [0.781, 3.693, 11.377], [10.013, 2.71, 18.83], [4.71, 5.844, 18.595], [10.161, 1.405, 14.976], [5.861, 5.41, 12.447]]}, "run_times": ["melt and quench of 2 cells with the learned potential PET-MAD, 64 runs (162 atoms): 1,965 to 5,062 s each on 4 vCPUs (AMD EPYC, Intel Xeon).", "r²SCAN relaxation, 128 runs (162 atoms): 95 to 1,274 s each on 16 vCPUs (AMD EPYC, Intel Xeon).", "HSE06 single point, 3 runs (162 atoms): 422 to 584 s each on 16 vCPUs (AMD EPYC)."]}